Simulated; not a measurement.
{"formula": "CaZnO2", "space_group": "Pna2_1", "property": "point defect", "of": {"defect": "Zn vacancy"}, "method": {"name": "r²SCAN supercell at one k-point, searched from several starting structures in PBEsol, corrected for its size, and set against HSE06's band edges", "program": "VASP 6.6.1, with our DFT code for the band edges and the permittivity, and pydefect 0.10.1 for the correction"}, "notes": ["Charges from +4 to −2 were calculated, in a supercell of 64 atoms whose images lie 10.3 Å apart. There, at one mean-value k-point, away from Γ, VASP relaxed 51 defect structures with PBEsol, and then, with r²SCAN, the best at each charge that the defect held. A relaxation stops, often at its first step in the second functional, once it is predicted to gain under 4 meV more in the first or 8 meV in the second, and that gain is counted. One that runs out of steps may have up to 50 meV left. The size correction (after Kumagai and Oba) uses a static permittivity of 7.2 to 11.1 by axis.", "Only the nearest neighbours are listed, so longer bonds may be left out.", "The remaining notes are on the crystal's structure and ground state.", "The gap in r²SCAN is typically 20 to 30% too narrow, by our tests."], "caution": "Some of these results are doubtful; see the notes after them.", "values": {"stable_charges": null, "transition_levels": null, "formation_energy_with_fermi_level_at_valence_band_top_eV": null, "formation_energy_with_fermi_level_in_mid_gap_eV": null}, "structure": {"cell": {"a": 6.136, "b": 7.158, "c": 5.151}, "sites": [["Ca", "4a", 0.1047, 0.1218, 0], ["Zn", "4a", 0.0729, 0.6293, 0.019], ["O", "4a", 0.047, 0.6073, 0.4016], ["O", "4a", 0.1031, 0.1405, 0.4508]], "relaxed_in": "r²SCAN", "starting_structure": "a calculated one from the Alexandria database"}, "ground_state": {"method": "r²SCAN", "program": "our DFT code", "energy_above_hull_meV_per_atom": 91, "magnetic_order": "none"}, "notes_on_the_results": {"notes": ["The band edges are HSE06's, by our DFT code, 3.8 eV apart. Aligned by the mean electrostatic potential, HSE06's valence-band top lies 0.80 eV below r²SCAN's, and its conduction-band bottom 0.34 eV above r²SCAN's, whose gap is 2.71 eV with the supercell's settings. Unless it is said below, a deep level stays put while those edges move, so its depth changes by that edge's shift.", "The defect's levels aren't settled, since at a charge of 0 a run didn't finish or didn't settle.", "The study goes on without counting those runs of the defect, so none of the numbers below is settled. As the Fermi level rises through the gap, the defect's charge goes from +2 to 0, then −1, then −2. (+2/0) isn't settled: at a charge of +1, no state was found that holds its electron, but with a calculated band mass of 0.38 free-electron masses that would be bound too tightly for a hydrogen-like model. Whatever that state's energy, the charges +2 and 0 cross 0.54 eV above the valence-band top and 3.30 eV below the conduction-band bottom. The charge of 0 may not be stable at all, since the state at a charge of +1 may lie lower. (0/−1) isn't settled: it comes out 1.30 eV above the valence-band top and 2.54 eV below the conduction-band bottom, but would move towards the trapped hole's level by as much as that one is too deep. The crossing (0/−2) doesn't depend on that, and lies 1.76 eV above the valence-band top. (−1/−2) lies 2.21 eV above the valence-band top and 1.63 eV below the conduction-band bottom: its hole traps itself on a single O (one with 2 Ca and 1 Zn neighbours). That comes from the closed shell's own orbital, counted from the band edge, which avoids the self-interaction that spreads such a carrier. This level moves with that edge, so HSE06's shift is no part of its depth.", "At a charge of −2, its 4 nearest O (at first 1.94 to 2.02 Å away) move by 0.2 to 0.4 Å outwards. At a charge of 0, its 4 nearest O (at first 1.94 to 2.02 Å away) move by up to 0.4 Å outwards and 0.5 Å inwards, and two O have formed a bond of 1.51 Å. At a charge of +2, one O atom nearby moves 1.9 Å, into the empty site, and then has 2 O at 1.46 to 1.49 Å. At a charge of −1 the defect has the trapped hole. 77% of its orbital is on one O, with 6% on another O nearby. The first O's bond to Zn, of 1.87 Å, lengthens by 0.04 Å, and its 2 bonds to Ca, of 2.13 Å, lengthen by 0.15 Å. The O moves 0.19 Å relative to those neighbours.", "Formation energy, not settled: 2.80 eV with the Fermi level in mid-gap (2.33 eV at the valence-band top and −0.76 eV at the conduction-band bottom), under the conditions of growth that favour the defect most, with a chemical potential, counted from the element at 0 K, of −2.17 eV for Zn, in equilibrium with O₂ gas at 1000 K and 1 bar and solid ZnO from the Materials Project. Under the conditions that favour it least, it costs 2.17 eV more. Where the energy is below zero, the defect would form until it had moved the Fermi level. These energies put the crystal 91 meV per atom above its competing phases of other formulas, so it is taken as level with them, which narrows the chemical potentials' range or fixes them.", "At a charge of −1 the defect can capture an electron from the conduction-band bottom, which frees 1.63 eV. Its luminescence isn't settled, since its levels aren't, so these numbers are only for information. The atoms then move, by 2.7 amu^½ Å in mass-weighted distance, and give 0.95 eV to phonons, so the emission peaks at 0.68 eV. Of that relaxation, 0.36 eV is the correction for the cell's size, mostly for the ions' polarisation beyond it. The motion and its forces are only those within the cell. By the forces that set off that motion, the phonons' mean energy is 48 meV, and so the Huang–Rhys factor is 20. That makes the band 0.50 eV wide at half its height in the cold, and 0.59 eV at 300 K. The two states' parabolas cross 0.12 eV up, which is the classical barrier to capture without light. Any error in HSE06's gap passes into these energies.", "At a charge of +4 and 0 at least one starting structure didn't settle, or rearranged the whole cell, and is left out. At a charge of 0 or above, the vacancy's holes can bond the anions around it in many ways. So further starting structures brought those anions together, or moved one towards the empty site. The most promising new structures, if any, were also relaxed in r²SCAN, and count where it finds them clearly lower. A still lower one isn't ruled out.", "These further numbers aren't settled. A state at a charge of +1 isn't counted, since this method can't put a further, loosely held hole on the same footing as the trapped first one. If it is counted, then by r²SCAN's own states, at +4, +3, +2, +1, 0, −1 and −2, without the trapped one, (+2/+1) lies 0.34 eV above the valence-band top, and (+1/0) lies 0.74 eV above the valence-band top.", "The remaining notes are on the crystal's structure and ground state.", "Another structure of this formula, one built by analogy with a form of SrZnO₂, in space group Pnma, lies 57 meV per atom below the crystal."], "on_the_method": {"known_error": "This sort of defect wasn't checked systematically, but donors' levels deeper than 0.1 eV were 0.4 eV from measured ones on average, and anion vacancies' 0.6 eV; formation energies were 0.5 eV off for Schottky and Frenkel pairs, nearly all in halides, and a like calculation of neutral oxygen vacancies was 0.8 eV off."}}, "run_times": {"this_property": ["Our DFT code, r²SCAN single point (16 atoms, 48 k-points): 12 s on 4 vCPUs (AMD EPYC).", "Our DFT code, HSE06 single point with band energies (16 atoms, 54 k-points, bands at 1 k-point): 81 s on 16 vCPUs (AMD EPYC).", "Our DFT code, r²SCAN single point with band energies (16 atoms, 96 k-points, bands at 4 k-points): 17 s on 4 vCPUs (AMD EPYC).", "Our DFT code, r²SCAN DFPT Γ-point phonons, permittivity and Born charges with their ground state (16 atoms, 72 k-points, further k-points of its own for the field's response): 51 s on 16 vCPUs (AMD EPYC).", "pydefect, finite-size charge corrections, 51 runs: 2 to 3 s each on 4 vCPUs, summing to 1.8 min.", "Its runs, timed or not, include those on the perfect crystal, and any on an element, but not those behind its hull of competing phases."]}}